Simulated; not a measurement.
{"formula": "ZnS", "space_group": "P6_3mc", "property": "point defect", "of": {"defect": "F on S's site", "site": ["S", "2b", "1/3", "2/3", 0.8438]}, "method": {"name": "r²SCAN supercell at one k-point, searched from several starting structures in PBEsol, corrected for its size, and set against HSE06's band edges", "program": "VASP 6.6.1, with our DFT code for the band edges and the permittivity, and pydefect 0.10.1 for the correction", "known_error": "Twenty donors' levels were 0.15 eV from measured ones on average, but the seven deeper than 0.1 eV were 0.4 off and the worst 1.4; formation energies were 0.5 eV off for Schottky and Frenkel pairs, nearly all in halides, and a like calculation of neutral oxygen vacancies was 0.8 eV off."}, "notes": ["The remaining notes are on the crystal's structure and ground state.", "The gap in r²SCAN is typically 20 to 30% too narrow, by our tests."], "caution": "Some of these results are doubtful; see the notes after them.", "structure": {"cell": {"a": 3.81, "c": 24.913}, "sites": [["Zn", "2a", 0, 0, 0], ["Zn", "2b", "1/3", "2/3", 0.1249], ["Zn", "2b", "1/3", "2/3", 0.3751], ["Zn", "2b", "1/3", "2/3", 0.75], ["S", "2a", 0, 0, 0.0937], ["S", "2b", "1/3", "2/3", 0.2186], ["S", "2b", "1/3", "2/3", 0.4688], ["S", "2b", "1/3", "2/3", 0.8438]], "relaxed_in": "r²SCAN", "starting_structure": "a measured one from the Crystallography Open Database"}, "values": {"host_band_gap_eV": 3.39, "stable_charges": [1, -1], "further_charges_may_be_stable": true, "transition_levels": [{"charges": "+1/-1", "above_valence_band_eV": 2.55, "below_conduction_band_eV": 0.84}], "formation_energy_with_fermi_level_at_valence_band_top_eV": {"+1": -0.69, "-1": 4.4}, "formation_energy_with_fermi_level_in_mid_gap_eV": 1.0, "growth_for_these_energies": {"favours_the_defect": "most", "chemical_potentials_from_elements_at_0_K_eV": {"F": -3.89, "S": -1.96}, "in_equilibrium_with": ["elemental Zn", "solid ZnF₂ from the Materials Project"]}}, "ground_state": {"method": "r²SCAN", "program": "our DFT code", "energy_above_hull_meV_per_atom": 0, "magnetic_order": "none"}, "notes_on_the_results": {"notes": ["Charges from +1 to −1 were calculated, in a supercell of 112 atoms whose images lie 10.1 Å apart. There, at one mean-value k-point, away from Γ, VASP relaxed twelve defect structures with PBEsol, and then, with r²SCAN, the best at each charge that the defect held. A relaxation stops, often at its first step in the second functional, once it is predicted to gain under 4 meV more in the first or 8 meV in the second, and that gain is counted. One that runs out of steps may have up to 50 meV left. The size correction (after Kumagai and Oba) uses a static permittivity of 8.5 to 8.6 by axis. Of three sites it is on the one that is lowest at a charge of +1, by 0.02 and 0.05 eV in PBEsol. Its other charges were started only there, and on another site its levels may differ. Of the four sites that S has, only three were calculated.", "Aligned by the mean electrostatic potential, HSE06's valence-band top lies 0.46 eV below r²SCAN's, and its conduction-band bottom 0.19 eV above r²SCAN's, whose gap is 2.73 eV with the supercell's settings. Unless it is said below, a deep level stays put while those edges move, so its depth changes by that edge's shift.", "The level (+1/−1) takes more than one electron at once, but there the charge 0 lies 0.09 eV higher with its electron self-trapped (and its self-interaction taken out), so near that a negative U isn't shown.", "At a charge of +1, it has 2 Zn at 2.07 to 2.10 Å, where S had 4 Zn at 2.33 Å (of which 2 Zn are now 2.75 to 3.11 Å away), and lies 0.4 Å off the site. At a charge of −1, it has 2 Zn at 1.98 Å, where S had 4 Zn at 2.33 Å (of which 2 Zn are now 2.69 to 2.78 Å away), and lies 1.0 Å off the site, and 2 Zn atoms have moved 0.7 Å towards the defect's site.", "The following capture's numbers are only for information, and aren't settled, since one of its two states is never stable. At a charge of 0 the defect can capture a hole from the valence-band top, which frees 2.64 eV. The atoms then move, by 6.8 amu^½ Å in mass-weighted distance, and give 0.96 eV to phonons, so the emission peaks at 1.68 eV. Of that relaxation, 0.06 eV is the correction for the cell's size, mostly for the ions' polarisation beyond it. The motion and its forces are only those within the cell. By the forces that set off that motion, the phonons' mean energy is 26 meV, and so the Huang–Rhys factor is 37. That makes the band 0.37 eV wide at half its height in the cold, and 0.55 eV at 300 K. The two states' parabolas cross 0.73 eV up, which is the classical barrier to capture without light. Any error in HSE06's gap passes into these energies. This capture is at the level (+1/0), 2.64 eV above the valence-band top and 0.75 eV below the conduction-band bottom. That isn't among the levels above, since the state at a charge of 0 misses being stable by 0.09 eV where it comes nearest. In that state the electron traps itself. 32% of its orbital is on one Zn, with 9% on another Zn, 15% in all on two S and 7% on one F nearby. The first Zn's 3 bonds to S, of 2.25 Å, lengthen by between 0.11 and 0.17 Å. The Zn moves 0.61 Å relative to those neighbours.", "With the Fermi level at the valence-band top, the formation energy is 1.94 eV at a charge of 0. By these runs that charge is never stable.", "F₂ is taken as no richer than at 1000 K and 1 bar, and all else is at 0 K. With the Fermi level less than 0.69 eV above the valence-band top its energy is below zero, so it would form until it had pushed the Fermi level back.", "Only the nearest neighbours are listed, so longer bonds may be left out. HSE06 often makes so wide a gap too narrow, by a few tenths of an eV or, in the widest, by over 2 eV, so levels may lie further from one edge or both than is given, and one just inside the true gap may be missed. The edges' error also passes into the formation energies of charged states, and of those with a shallow or localised carrier.", "Another form of this crystal is 1 meV per atom lower, so this one may be unstable to a distortion that this supercell can't hold."]}, "run_times": {"this_property": ["Our DFT code, r²SCAN single point (16 atoms, 36 k-points): 8 s on 4 vCPUs (Intel Xeon 6975P-C).", "Our DFT code, HSE06 single point (16 atoms, 36 k-points): 28 s on 16 vCPUs (AMD EPYC).", "Our DFT code, r²SCAN single point with band energies (16 atoms, 128 k-points, bands at 4 k-points): 19 s on 4 vCPUs (Intel Xeon 6975P-C).", "Our DFT code, r²SCAN DFPT Γ-point phonons, permittivity and Born charges with their ground state (16 atoms, 98 k-points, further k-points of its own for the field's response): 97 s on 16 vCPUs (AMD EPYC).", "pydefect, finite-size charge corrections, 19 runs: 2 to 4 s each on 4 vCPUs, summing to 59 s.", "Its runs, timed or not, include those on the perfect crystal, and any on an element, but not those behind its hull of competing phases."]}}